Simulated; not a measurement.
{"formula": "TaO2", "space_group": "P4_2/mnm", "property": "core-level shift in X-ray photoemission", "of": {"line": "O 1s", "reference": "IrO₂, in space group 136"}, "method": {"name": "r²SCAN without spin–orbit coupling, with a core electron lifted to the Fermi level on one atom in a supercell of 48 atoms, and the valence electrons relaxed (ΔSCF). Our own script subtracts the reference crystal's result", "program": "VASP 6.6.1", "known_error": "In our tests on 43 lines of metals it missed the measured shifts by 0.3 eV on average, and Pd's and Pt's in intermetallics were about 0.6 too high."}, "notes": ["A positive shift is a higher binding energy than the reference's. The initial-state part is from the level's depth in the ground state, and the screening part is positive where the hole is screened less well than in the reference. Satellites, vibrations and surfaces are left out.", "The level's depth is from the crystal's own cell, and the screening part from two runs of the supercell with the same settings, with the hole and without. There the hole's atom is a species of its own, and the others may have softer PAW files.", "The reference was calculated at its measured structure.", "The remaining notes are on the crystal's structure and ground state.", "A real form can lie above another if it is made at high pressure or temperature. DFT can also misrank two forms, as r²SCAN puts rutile above anatase, and hcp Co above bcc."], "values": {"binding_energy_from_the_fermi_level_eV": 531.18, "binding_energy_shift_eV": 1.18, "initial_state_part_eV": 0.4, "screening_part_eV": 0.78, "counted_from": "the Fermi level", "reference_counted_from": "the Fermi level"}, "structure": {"cell": {"a": 4.964, "c": 2.852}, "sites": [["Ta", "2a", 0, 0, 0], ["O", "4f", 0.285, 0.285, 0]], "relaxed_in": "r²SCAN", "starting_structure": "a calculated one from the Materials Project"}, "ground_state": {"method": "r²SCAN", "program": "our DFT code", "energy_above_hull_meV_per_atom": 84, "magnetic_order": "none"}, "notes_on_the_results": {"notes": ["The remaining notes are on the crystal's structure and ground state.", "Another structure of this formula, in space group I4_1/a, lies 45 meV per atom below the crystal."]}, "run_times": {"this_property": ["VASP, r²SCAN ground state with its core levels, 2 runs (6 atoms): 37 s (1,176 k-points) and 61 s (1,408 k-points) on 16 vCPUs (AMD EPYC).", "VASP, r²SCAN ΔSCF core-level binding energy from a ground state and a core-hole run, 2 runs (48 atoms, 75 k-points): 7.6 to 15 min each on 16 vCPUs.", "Together these used 6.4 vCPU-hours.", "Its runs, timed or not, include those on its reference."]}}